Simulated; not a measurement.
{"formula": "BaLaAu2Zn2", "space_group": "P-3m1", "property": "plasma frequency and Fermi velocity", "method": {"name": "r²SCAN", "program": "The DFT code and BoltzTraP2 26.3.1", "known_error": "In our tests on 28 metals, its plasma frequencies missed the measured ones by 13% in the median and were mostly too high, most of all in the magnets Fe and FeSn, at 1.7 and 2.6 times the measured."}, "notes": ["BoltzTraP2 interpolated the bands from 3074 irreducible k-points. The sums over the Fermi surface are at 300 K, without spin–orbit coupling. The plasma frequency is Drude's, unscreened. All electrons are taken to have one mean free path λ, which isn't calculated. Correlations that make electrons heavier are left out."], "values": {"plasma_frequency_eV": 4.16, "rms_fermi_velocity_1e5_m_per_s": 5.67, "resistivity_times_mean_free_path_1e-16_ohm_m2": 17.5, "lowest_plasma_frequency_eV": 2.68, "highest_plasma_frequency_eV": 4.72, "resistivity_times_mean_free_path_along_best_axis_1e-16_ohm_m2": 13.9, "resistivity_times_mean_free_path_along_worst_axis_1e-16_ohm_m2": 35.9}, "structure": {"cell": {"a": 4.618, "c": 8.345}, "sites": [["Ba", "1a", 0, 0, 0], ["La", "1b", 0, 0, 0.5], ["Au", "2d", "1/3", "2/3", 0.2833], ["Zn", "2d", "1/3", "2/3", 0.7207]], "relaxed_in": "r²SCAN", "starting_structure": "a calculated one from the Alexandria database"}, "ground_state": {"method": "r²SCAN", "program": "dft", "energy_above_hull_meV_per_atom": 1, "magnetic_order": "none"}, "notes_on_the_results": {"notes": ["The plasma frequency is 4.72 eV in the ab plane and 2.68 along c, with a root mean square of 4.16. On their own k-mesh, these sums have 0.53 states per eV and atom at the Fermi level.", "The resistivity times λ is 13.9 × 10⁻¹⁶ Ω m² in the ab plane and 35.9 along c, with a harmonic mean of 17.5."]}, "run_times": {"this_property": ["r²SCAN single point with band energies, 2 runs (6 atoms, 375 k-points): 16 s (bands at 69 k-points) and 20 s (bands at 168 k-points) on 4 vCPUs (AMD EPYC).", "r²SCAN single point with band energies, 8 runs (6 atoms, 375 k-points): from 8 s (bands at 320 k-points) to 41 s (bands at 1,537 k-points) on 16 vCPUs, summing to 2.5 min.", "BoltzTraP2, band interpolation and Boltzmann transport, 5 runs (6 atoms, 5 bands): from 5 s (69 irreducible k-points) to 50 s (3,074 irreducible k-points) on 4 vCPUs (AMD EPYC), summing to 75 s.", "Together these used 48 vCPU-minutes."]}}